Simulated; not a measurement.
{"film": "amorphous In–Ga–Zn oxide (In:Ga:Zn = 2:1:3)", "defect": "one H in an oxygen vacancy", "method": "Plane-wave PAW DFT in VASP 6.6.1, with the potentials In_d, Ga_d_GW, Zn, O and H, at 450 eV, in a periodic amorphous cell of about 72 metal atoms, made self-consistent at the one k-point (¼, ¼, ¼). Each run begins with a rough one in PBEsol, which in a charged cell gives a BRMIX warning, as it starts from neutral atoms. Every run is a single point at a structure that r²SCAN relaxed in our DFT code, in a cell that a learned potential had quenched. A defect's structure is a minimum from a search about one site. It needn't be the lowest there, nor its charge the stable one. The cell has one defect for about 100 O, and a uniform background cancels any charge. Its O are matched to the perfect film's by the least movement, which also names any vacant site, and a distance from the defect is from the nearest of that site and its H. r²SCAN and LAK are meta-GGAs, and HSE06 is a screened hybrid. A quadrupole coupling, as NMR sees it, is C_Q = eQV_zz/h, where V_zz is the largest principal value in size of the electric field gradient at the nucleus, with the atoms at rest and no spin. η is that tensor's asymmetry, from 0 to 1, and near 1 the sign of C_Q means little. Q is 2.85783 for ²H, −25.58 for ¹⁷O, 772 for ¹¹⁵In, 107 for ⁷¹Ga and 122 for ⁶⁷Zn, in mb (Pyykkö, Mol. Phys. 116, 1328, 2018), the last good to 8%. The cores are frozen, so their polarisation is left out. The atoms described are any H, any hydroxyl's O, the nearest metal to any H on metal and, where electrons are trapped, the nearby metal or pair of metals whose spheres gain most s electrons in r²SCAN. Beside an H, those must also match the metals that hold the electrons in our DFT code. If that leaves no O or no metal, the most changed one is added, which is that within 4 Å whose 1s level the defect moves most, up or down. In, Ga and Zn count as bonded to O within 2.65, 2.35 and 2.5 Å, and to H within 2.45, 2.2 and 2.25, and H to O within 1.3.", "film's_making": "The film is modelled by 7 cubic, periodic and stoichiometric cells of 162 atoms, with no surface and no hydrogen of their own. A learned potential cooled each from a melt, at 10 K/ps from 1,900 to 700 K, at no pressure. 3 more of this film's cells were dropped for beginning to crystallise. r²SCAN relaxed the cells to zero pressure, though a cube keeps a shear stress of about 1 GPa, and aged them: it put a vacancy (neutral, and +2) or a proton at each O, or a hydride beside each metal atom, relaxed, undid that and relaxed again, and kept any form that was over 0.04 eV lower with no O–O or metal–metal bond. A wider search can still find lower ones. A sputtered or ALD film isn't made so, and its structure may differ.", "known_errors": "Against PySCF's r²SCAN with all electrons in 11 small molecules, the gradients at In, Ga and Zn were on average 10 to 12% too small with the usual potentials, and 2 to 4% with semicore ones, which free the next s and p shells. With either they were about 4% too small at O, and 3% too large at H. In four cells of amorphous InGaZnO₄, semicore potentials raised In's by 10%, Ga's by 9% and Zn's by 4%. No value here is corrected for that. In five defects' cells with the usual potentials, a cutoff of 600 eV or four k-points moved an element's in r²SCAN by under 1% on average. No larger cell was tried, and no second code has repeated a film.", "lab_check": "Against seven measured couplings of Zn, Ga and O in crystalline oxides and hydroxides, r²SCAN's median miss was 20%, which misses our bar of 15%, LAK's 20% and HSE06's 18%. r²SCAN's were 20 to 26% too small at three Ga, 43% at the one Zn, and up to 17% too large at three O. With semicore potentials, which we tried afterwards, its median miss was 18%. We found none at In or H, or in a film.", "series": "Quadrupole couplings: single H atoms in oxygen vacancies in amorphous In–Ga–Zn oxide (In:Ga:Zn = 2:1:3)", "cell": {"name": "cell 2, site 126", "atoms_with_no_defect": "In24 Ga12 Zn36 O90", "side_Å": 12.63, "film's_density_g/cm³": 6.06}, "charge": "−1", "hydrogen_is": "H on metal", "metals_about_the_vacant_site_in_the_perfect_film": "In2Zn2", "atoms_within_4_Å_of_the_defect_or_described_below,_by_their_numbers_in_this_cell,_xyz_in_Å": "the vacant site: 0.26 0.57 0.16; H 161: 0.00 0.00 0.00; Zn 65: -0.66 -0.11 1.63; In 8: 1.54 -0.65 -0.63; Zn 36: 1.76 1.64 1.57; O 143: 1.03 2.87 0.29; O 151: -1.55 1.65 1.38; In 19: -0.89 2.81 -0.44; O 81: 0.93 0.23 2.75; O 100: 2.96 0.90 0.18; O 119: -1.43 -1.84 1.72; O 77: 0.10 -0.04 -2.92; O 153: 0.99 -2.68 -0.96; O 101: -1.69 1.61 -1.91; O 147: -2.15 -2.12 -0.83; Zn 57: -0.42 -3.09 0.48; In 12: -1.59 -1.13 -2.59; O 85: 2.80 -1.63 0.89; Zn 46: -3.16 -1.51 0.71; O 105: 2.86 -0.40 -2.20; Zn 55: 1.97 -1.54 2.66; O 114: 0.27 3.35 -2.22; Zn 52: -1.00 2.86 2.88; Ga 31: 1.83 3.75 -1.27; O 95: 0.83 -3.15 2.18; In 15: 1.26 4.05 3.29", "about_this_form": ["A wider search in r²SCAN has since found a lower form at this site and charge.", "In r²SCAN this form's highest filled level lies over the conduction edge or within 0.3 eV of it, so in a larger cell the band may take its electrons.", "Its H is bonded as at charge +1, and metals nearby trap the two further electrons. Except in Ga-rich films with no In, such forms nearly always lie over their site's form at +1 in HSE06, even with the Fermi level at the conduction edge."], "nuclei": [{"nucleus": "²H of atom 161", "is": "an H on metal", "neighbours_(and_how_many_O_each_metal_has)": "Zn at 1.76 Å (3 O), In at 1.79 Å (4 O); nearest O at 2.65 and 2.90 Å", "C_Q_MHz": {"r²SCAN": 0.064, "LAK": 0.066, "HSE06": 0.066}, "η": {"r²SCAN": 0.27, "LAK": 0.26, "HSE06": 0.28}}, {"nucleus": "¹⁷O of atom 143", "is": "the most changed O within 4 Å", "neighbours_(and_how_many_O_each_metal_has)": "Zn at 1.92 Å (4 O), Ga at 1.97 Å (5 O), In at 2.06 Å (5 O)", "from_the_defect_Å": 2.42, "in_the_perfect_film": "Zn at 1.96 Å (4 O), Zn at 1.98 Å (4 O), In at 2.08 Å (5 O), In at 2.51 Å (6 O)", "moved_from_there_Å": 1.74, "in_the_perfect_film_in_r²SCAN": {"C_Q_MHz": 3.1, "η": 0.99}, "C_Q_MHz": {"r²SCAN": 4.56, "LAK": 4.2, "HSE06": 4.79}, "η": {"r²SCAN": 0.15, "LAK": 0.18, "HSE06": 0.1}}, {"nucleus": "⁶⁷Zn of atom 65", "is": "the nearest metal to an H on metal", "neighbours": "O at 1.90, 1.98 and 1.98 Å; H at 1.76 Å; nearest metal Zn at 2.99 Å", "from_the_defect_Å": 1.76, "in_the_perfect_film": "O at 1.90, 1.96, 1.99 and 2.02 Å; nearest metal Zn at 2.83 Å", "moved_from_there_Å": 0.17, "in_the_perfect_film_in_r²SCAN": {"C_Q_MHz": -21.9, "η": 0.74}, "C_Q_MHz": {"r²SCAN": 24.1, "LAK": 24.2, "HSE06": 24.6}, "η": {"r²SCAN": 0.81, "LAK": 0.82, "HSE06": 0.85}}, {"nucleus": "¹¹⁵In of atom 15", "is": "a metal with a share of the trapped electrons", "neighbours": "O at 2.05, 2.27, 2.29 and 2.58 Å; nearest metal Zn at 2.59 Å", "from_the_defect_Å": 4.78, "in_the_perfect_film": "O at 2.05, 2.08, 2.17, 2.19 and 2.22 Å; nearest metal Zn at 2.99 Å", "moved_from_there_Å": 0.28, "s_electrons_gained_in_r²SCAN": 0.19, "in_the_perfect_film_in_r²SCAN": {"C_Q_MHz": -310, "η": 0.79}, "C_Q_MHz": {"r²SCAN": -494, "LAK": -505, "HSE06": -523}, "η": {"r²SCAN": 0.45, "LAK": 0.43, "HSE06": 0.44}}, {"nucleus": "⁶⁷Zn of atom 52", "is": "a metal with a share of the trapped electrons", "neighbours": "O at 1.96, 2.01 and 2.07 Å; nearest metal In at 2.59 Å", "from_the_defect_Å": 3.77, "in_the_perfect_film": "O at 1.94, 1.98, 1.98 and 1.99 Å; nearest metal In at 3.09 Å", "moved_from_there_Å": 0.25, "s_electrons_gained_in_r²SCAN": 0.07, "in_the_perfect_film_in_r²SCAN": {"C_Q_MHz": 13.1, "η": 0.51}, "C_Q_MHz": {"r²SCAN": 14.5, "LAK": 15.2, "HSE06": 15.4}, "η": {"r²SCAN": 0.45, "LAK": 0.4, "HSE06": 0.38}}], "other_atoms_within_4_Å": {"columns": "the atom (and its neighbours), its distance from the defect in Å, C_Q in MHz in the perfect film in r²SCAN, the same here in r²SCAN, LAK and HSE06, and η here in r²SCAN", "rows": ["In 8 (4 O and 1 H, was 5 O) 1.79 258 -251 -251 -259 0.67", "Zn 36 (4 O) 2.32 -21.7 -14.0 -14.2 -14.4 0.21", "O 151 (In2Zn2) 2.43 -1.48 -1.48 -1.45 -1.52 0.80", "In 19 (5 O, was 6 O) 2.59 211 -206 -204 -216 0.07", "O 81 (InZn3) 2.69 -1.87 -1.99 -1.91 -2.14 0.76", "O 100 (In2GaZn, was InGaZn2) 2.72 -3.01 3.83 3.76 3.85 0.60", "O 119 (InZn3) 2.90 -2.63 -2.98 -2.92 -3.05 0.28", "O 77 (In2Zn, was In3Zn) 2.92 4.55 -4.25 -3.97 -4.49 0.80", "O 153 (In2Zn2) 3.01 -2.79 -2.24 -2.02 -2.48 0.91", "O 101 (In3, was In4) 3.02 -1.65 3.37 2.98 3.66 0.29", "O 147 (In2Zn2, was In2Zn) 3.13 -4.41 -3.32 -3.26 3.48 0.98", "Zn 57 (5 O, was 4 O) 3.16 -18.7 -18.0 -18.5 -18.8 0.25", "In 12 (5 O) 3.24 279 -287 -284 -304 0.69", "O 85 (In2Zn2) 3.36 -1.30 1.91 1.87 1.92 0.75", "Zn 46 (5 O) 3.57 14.3 15.0 15.3 15.0 0.61", "O 105 (In2GaZn) 3.63 2.61 -1.88 -1.81 -2.01 1.00", "Zn 55 (5 O) 3.66 16.1 14.9 15.1 15.0 0.56", "O 114 (In2GaZn, was In2Ga) 3.66 4.87 -2.76 -2.61 -2.94 0.23", "Ga 31 (5 O, was 4 O) 3.83 18.3 -9.2 -9.3 -9.5 0.91", "O 95 (InZn3) 3.92 -1.80 -1.87 -1.90 -1.80 0.78"]}, "run_times": ["r²SCAN ground state, with core levels and field gradients, in VASP, 2 runs (162 atoms): 706 to 1,687 s each on 16 vCPUs (AMD EPYC, Intel Xeon).", "LAK ground state, with core levels and field gradients, in VASP (162 atoms): 753 s on 16 vCPUs (AMD EPYC).", "HSE06 ground state, with core levels and field gradients, in VASP (162 atoms): 3,214 s on 16 vCPUs (AMD EPYC)."]}